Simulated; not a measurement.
{"material": "Hf₂Ga on BeTe(001)", "family": "metallic compounds on III–V and II–VI semiconductors", "design": {"semiconductor": "BeTe", "face": "(001)", "contact": "Hf2Ga"}, "name": "Hf₂Ga on BeTe(001)", "semiconductor": "BeTe", "semiconductor_face": "(001)", "contact": "Hf2Ga", "contact_structure": "relaxed from COD 1524524", "contact_space_group": "I4/mcm", "spin": "none, so any magnetic order is left out", "terminating_element": null, "segregated_element": null, "method": "Periodic cells of alternating semiconductor and contact, each with two interfaces and its own orientation of the contact, which takes the strain. The learned potential PET-MAD chose each cell's endings and arrangement. Our DFT code then relaxed all but the semiconductor's middle in r²SCAN (PAW, 480 eV). A barrier joins r²SCAN's Fermi level to the bulk's HSE06 band edges through the electrostatic potential in that middle, with spin–orbit coupling in the valence edge. It and the interface energy are means of the cell's two interfaces. The interface energy is against the bulk semiconductor and the strained contact, whose strain energy is the learned potential's, at the chemical potentials given, which are in the middle of any range that is left free, and against the pure element for any added atoms. That with no reservoir has each cell at the potentials that favour it least, of those that the two crystals allow. A relaxation has settled once its forces are under 0.12 eV/Å and the next step promises under 0.03 eV, or once they are under 0.35 eV/Å and two steps have gained under 0.03 eV.", "check_against_measurements": {"summary": "This method failed its comparison with measurements on such contacts. Against 47 published barriers of cleanly laid contacts on III–V crystals, nearly all pure metals and two on an antimony-covered face, it was 0.30 eV off (root mean square), and 0.19 eV too low on average. The difference between two contacts on one crystal was 0.22 eV off, which is worse than the 0.17 eV of predicting none, though the difference between two semiconductors under one metal did beat that. These compounds, the ordered alloys and interface energies are unchecked. So these values are this method's, and aren't known to be a real contact's.", "properties": {}}, "notes": ["every interface is clean and at 0 K; the search lets the outer 3 to 4 Å of each crystal mix, which for a reactive metal can take up most or all of the contact, as that may be only 11 Å thick", "the search is short and can miss the lowest arrangement, and the barriers have no image lowering or band bending", "the k-mesh is shifted to leave out the zone's centre, so states at a band's very edge aren't sampled; a negative barrier means that the Fermi level lies in the band, and its size is rough", "VASP supplied the band edges' small steps from the k-mesh to the true extrema, and the spin–orbit shift", "the comparison with measurements above has no II–VI crystal; in a separate one, electron barriers on ZnS, ZnTe and CdTe were nearly 0.4 eV too low"], "caution": "Some of these results are doubtful; see the notes after them.", "electron_barrier_eV": 1.71, "hole_barrier_eV": 0.69, "hse06_band_gap_eV": 2.41, "interface_energy_J_per_m2": 0.44, "interface_energy_with_no_reservoir_J_per_m2": 1.02, "values_are": "means over the cells", "cells_without_a_result": 0, "barrier_standard_error_eV": 0.37, "barrier_standard_error_is": "from these cells' scatter", "chemical_potentials_against_the_elements_eV": {"Be": -0.47, "Te": -0.47, "Hf": -0.35, "Ga": -0.7}, "cells": [{"contact_face": "(110)", "contact_strains_percent": [5.5, 1.7], "area_angstrom2": 80.1, "formula": "Be37Ga18Hf42Te45", "electron_barrier_eV": 2.27, "hole_barrier_eV": 0.14, "interface_energy_J_per_m2": 0.48, "rough_electron_barriers_at_the_semiconductors_upper_and_lower_faces_from_the_field_in_its_middle_eV": [1.86, 2.68], "k_mesh": [6, 2, 1], "largest_force_eV_per_angstrom": 0.073, "relaxation_settled": true, "thickest_mixed_layer_angstrom": 0.0, "contact_atoms": 60, "contact_atoms_over_3.6_angstrom_from_the_semiconductors": 42, "structure_from_the_learned_potential": {"lattice_angstrom": [[4.002, 4.002, 0.0], [-12.007, 8.005, 0.0], [0.005, -2.152, 40.243]], "species": ["Hf", "Hf", "Hf", "Ga", "Ga", "Ga", "Ga", "Ga", "Ga", "Hf", "Hf", "Hf", "Hf", "Hf", "Hf", "Hf", "Hf", "Hf", "Te", "Te", "Te", "Te", "Te", "Be", "Be", "Be", "Te", "Te", "Te", "Te", "Te", "Be", "Be", "Be", "Be", "Be", "Te", "Te", "Te", "Te", "Te", "Be", "Be", "Be", "Be", "Be", "Te", "Te", "Te", "Te", "Te", "Be", "Be", "Be", "Be", "Be", "Te", "Te", "Te", "Te", "Te", "Be", "Be", "Be", "Be", "Be", "Te", "Te", "Te", "Te", "Te", "Be", "Be", "Be", "Be", "Be", "Te", "Te", "Te", "Te", "Te", "Be", "Be", "Be", "Be", "Be", "Te", "Te", "Te", "Te", "Te", "Be", "Be", "Be", "Be", "Te", "Te", "Te", "Te", "Te", "Hf", "Hf", "Hf", "Hf", "Hf", "Hf", "Hf", "Hf", "Hf", "Ga", "Ga", "Ga", "Ga", "Ga", "Ga", "Hf", "Hf", "Hf", "Hf", "Hf", "Hf", "Hf", "Hf", "Hf", "Hf", "Hf", "Hf", "Ga", "Ga", "Ga", "Ga", "Ga", "Ga", "Hf", "Hf", "Hf", "Hf", "Hf", "Hf", "Hf", "Hf", "Hf"], "cartesian_positions_angstrom": [[-3.582, 5.75, -16.346], [-9.119, 6.965, -16.342], [1.724, 4.377, -16.257], [-7.111, 8.967, -15.638], [-1.6, 7.759, -15.606], [-2.972, 3.039, -15.563], [-9.682, 9.674, -15.554], [-4.337, 8.383, -15.529], [-0.284, 2.386, -15.513], [-6.281, 6.392, -14.684], [-1.017, 5.033, -14.661], [-7.655, 11.712, -14.543], [-8.666, 8.183, -13.476], [-4.024, 4.416, -13.437], [-3.061, 7.293, -13.357], [-5.744, 9.392, -13.359], [1.362, 2.943, -13.314], [-1.879, 1.906, -13.307], [-0.456, 6.036, -11.909], [-7.393, 5.953, -11.903], [-8.047, 10.389, -11.844], [-0.174, 2.1, -11.111], [-3.91, 5.948, -11.004], [-5.952, 6.049, -9.695], [-1.922, 5.945, -9.649], [1.572, 2.02, -9.359], [-10.006, 7.886, -8.599], [-6.046, 8.104, -8.58], [1.977, 4.124, -8.49], [-1.979, 8.009, -8.432], [-1.931, 3.932, -8.461], [-11.992, 7.979, -7.131], [-8.029, 8.023, -7.141], [-4.101, 8.001, -7.1], [-3.924, 4.022, -7.051], [0.034, 3.999, -7.04], [0.005, 1.977, -5.639], [-8.012, 6.008, -5.674], [-8.004, 9.999, -5.66], [0.006, 6.018, -5.632], [-4.002, 6.02, -5.644], [-6.004, 10.006, -4.245], [-2.001, 6.004, -4.245], [-6.004, 6.004, -4.245], [2.001, 2.001, -4.245], [-2.001, 2.001, -4.245], [-10.006, 8.005, -2.83], [-2.001, 8.005, -2.83], [-6.004, 8.005, -2.83], [2.001, 4.002, -2.83], [-2.001, 4.002, -2.83], [-4.002, 8.005, -1.415], [0.0, 4.002, -1.415], [-4.002, 4.002, -1.415], [-8.005, 8.005, -1.415], [4.002, 4.002, -1.415], [-8.005, 6.004, 0.0], [0.0, 6.004, 0.0], [-4.002, 6.004, 0.0], [-8.005, 10.006, 0.0], [0.0, 2.001, 0.0], [-2.001, 6.004, 1.415], [2.001, 2.001, 1.415], [-2.001, 2.001, 1.415], [-6.004, 6.004, 1.415], [-6.004, 10.006, 1.415], [-2.001, 8.005, 2.83], [2.001, 4.002, 2.83], [-2.001, 4.002, 2.83], [-6.004, 8.005, 2.83], [-10.006, 8.005, 2.83], [0.0, 4.002, 4.245], [-8.005, 8.005, 4.245], [4.002, 4.002, 4.245], [-4.002, 4.002, 4.245], [-4.002, 8.005, 4.245], [-0.002, 6.0, 5.676], [-8.025, 10.013, 5.642], [0.012, 2.01, 5.68], [-3.992, 5.996, 5.648], [-8.015, 5.993, 5.654], [-5.988, 5.963, 7.019], [-6.046, 10.003, 7.017], [-2.011, 5.892, 7.108], [-1.996, 2.02, 7.133], [2.02, 2.133, 7.116], [-6.051, 7.977, 8.436], [-9.967, 7.994, 8.435], [-2.025, 7.989, 8.462], [-1.918, 3.969, 8.59], [1.936, 4.072, 8.6], [0.008, 0.05, 9.689], [-3.962, 4.028, 9.738], [-4.054, 8.049, 9.764], [-8.029, 7.849, 9.863], [-8.004, 9.949, 10.985], [-4.084, 6.059, 11.072], [-8.156, 5.886, 11.584], [0.381, 1.82, 11.696], [-0.023, 6.456, 11.855], [-7.103, 11.161, 13.314], [-8.004, 8.25, 13.319], [-5.817, 5.742, 13.353], [-2.613, 6.828, 13.38], [-0.695, 4.113, 13.396], [-1.748, 1.324, 13.42], [1.704, 2.255, 14.491], [-4.998, 8.905, 14.538], [-3.65, 3.578, 14.686], [-6.99, 6.928, 15.506], [3.67, 4.231, 15.501], [-4.27, 6.278, 15.53], [-9.587, 7.625, 15.511], [-1.656, 5.536, 15.575], [0.877, 4.792, 15.629], [-7.586, 9.612, 16.253], [-6.296, 4.266, 16.27], [-1.09, 2.818, 16.308], [-0.11, 6.141, 17.868], [-10.788, 8.796, 17.792], [-5.448, 7.488, 17.805], [2.15, 3.636, 17.82], [-8.555, 6.325, 17.795], [-3.241, 4.968, 17.838], [-0.987, 2.878, 19.301], [-7.671, 9.561, 19.255], [-2.33, 8.229, 19.277], [1.03, 4.877, 20.11], [-9.675, 7.558, 20.081], [-4.334, 6.233, 20.091], [-1.664, 5.555, 20.134], [3.692, 4.22, 20.12], [-7.0, 6.889, 20.107], [-3.662, 3.559, 20.929], [1.689, 2.218, 20.949], [-5.011, 8.891, 20.916], [-2.802, 6.805, 22.401], [-1.414, 1.472, 22.409], [-8.139, 8.134, 22.374], [-0.533, 4.31, 22.399], [-7.238, 10.963, 22.396], [-5.865, 5.641, 22.389]]}, "structure_relaxed_in_r2scan": {"lattice_angstrom": [[4.002, 4.002, 0.0], [-12.007, 8.005, 0.0], [-0.001, -2.13, 40.224]], "species": ["Hf", "Hf", "Hf", "Ga", "Ga", "Ga", "Ga", "Ga", "Ga", "Hf", "Hf", "Hf", "Hf", "Hf", "Hf", "Hf", "Hf", "Hf", "Te", "Te", "Te", "Te", "Te", "Be", "Be", "Be", "Te", "Te", "Te", "Te", "Te", "Be", "Be", "Be", "Be", "Be", "Te", "Te", "Te", "Te", "Te", "Be", "Be", "Be", "Be", "Be", "Te", "Te", "Te", "Te", "Te", "Be", "Be", "Be", "Be", "Be", "Te", "Te", "Te", "Te", "Te", "Be", "Be", "Be", "Be", "Be", "Te", "Te", "Te", "Te", "Te", "Be", "Be", "Be", "Be", "Be", "Te", "Te", "Te", "Te", "Te", "Be", "Be", "Be", "Be", "Be", "Te", "Te", "Te", "Te", "Te", "Be", "Be", "Be", "Be", "Te", "Te", "Te", "Te", "Te", "Hf", "Hf", "Hf", "Hf", "Hf", "Hf", "Hf", "Hf", "Hf", "Ga", "Ga", "Ga", "Ga", "Ga", "Ga", "Hf", "Hf", "Hf", "Hf", "Hf", "Hf", "Hf", "Hf", "Hf", "Hf", "Hf", "Hf", "Ga", "Ga", "Ga", "Ga", "Ga", "Ga", "Hf", "Hf", "Hf", "Hf", "Hf", "Hf", "Hf", "Hf", "Hf"], "cartesian_positions_angstrom": [[-3.555, 5.701, -16.337], [-9.044, 6.954, -16.372], [1.721, 4.335, -16.298], [-7.074, 8.966, -15.626], [-1.543, 7.693, -15.594], [-2.923, 2.998, -15.569], [-9.671, 9.64, -15.574], [-4.316, 8.341, -15.521], [-0.265, 2.336, -15.511], [-6.299, 6.341, -14.757], [-0.948, 4.997, -14.721], [-7.637, 11.668, -14.631], [-8.654, 8.178, -13.479], [-3.953, 4.395, -13.448], [-2.945, 7.336, -13.314], [-5.724, 9.347, -13.342], [1.408, 2.886, -13.318], [-1.864, 1.817, -13.317], [-0.499, 6.036, -11.958], [-7.39, 6.01, -11.93], [-8.005, 10.425, -11.881], [-0.185, 2.145, -11.126], [-3.956, 5.974, -11.039], [-5.96, 6.061, -9.692], [-1.984, 5.969, -9.661], [1.526, 2.026, -9.306], [-10.024, 7.901, -8.561], [-6.055, 8.105, -8.558], [1.979, 4.122, -8.463], [-1.989, 8.021, -8.437], [-1.946, 3.951, -8.461], [-12.006, 7.984, -7.092], [-8.039, 8.026, -7.119], [-4.102, 8.007, -7.085], [-3.939, 4.027, -7.046], [0.021, 4.013, -7.03], [-0.0, 1.989, -5.638], [-8.014, 6.013, -5.673], [-8.007, 10.0, -5.654], [0.002, 6.024, -5.636], [-4.004, 6.022, -5.648], [-6.004, 10.006, -4.245], [-2.001, 6.004, -4.245], [-6.004, 6.004, -4.245], [2.001, 2.001, -4.245], [-2.001, 2.001, -4.245], [-10.006, 8.005, -2.83], [-2.001, 8.005, -2.83], [-6.004, 8.005, -2.83], [2.001, 4.002, -2.83], [-2.001, 4.002, -2.83], [-4.002, 8.005, -1.415], [0.0, 4.002, -1.415], [-4.002, 4.002, -1.415], [-8.005, 8.005, -1.415], [4.002, 4.002, -1.415], [-8.005, 6.004, 0.0], [0.0, 6.004, 0.0], [-4.002, 6.004, 0.0], [-8.005, 10.006, 0.0], [0.0, 2.001, 0.0], [-2.001, 6.004, 1.415], [2.001, 2.001, 1.415], [-2.001, 2.001, 1.415], [-6.004, 6.004, 1.415], [-6.004, 10.006, 1.415], [-2.001, 8.005, 2.83], [2.001, 4.002, 2.83], [-2.001, 4.002, 2.83], [-6.004, 8.005, 2.83], [-10.006, 8.005, 2.83], [0.0, 4.002, 4.245], [-8.005, 8.005, 4.245], [4.002, 4.002, 4.245], [-4.002, 4.002, 4.245], [-4.002, 8.005, 4.245], [-0.011, 6.002, 5.679], [-8.028, 10.016, 5.65], [0.004, 2.015, 5.681], [-4.01, 6.004, 5.661], [-8.021, 5.999, 5.665], [-6.007, 5.981, 7.034], [-6.049, 10.019, 7.021], [-2.027, 5.899, 7.096], [-2.005, 2.034, 7.112], [2.011, 2.139, 7.101], [-6.077, 8.013, 8.469], [-9.984, 8.01, 8.456], [-2.051, 8.0, 8.469], [-1.937, 3.976, 8.579], [1.935, 4.089, 8.576], [-0.007, 0.06, 9.7], [-3.985, 4.024, 9.727], [-4.074, 8.064, 9.775], [-8.053, 7.958, 9.883], [-8.18, 10.026, 11.1], [-4.111, 6.059, 11.052], [-8.279, 5.886, 11.697], [0.366, 1.903, 11.666], [-0.039, 6.474, 11.892], [-6.899, 11.205, 13.268], [-7.835, 8.251, 13.333], [-5.79, 5.69, 13.335], [-2.659, 6.805, 13.369], [-0.686, 4.088, 13.387], [-1.751, 1.238, 13.33], [1.699, 2.214, 14.465], [-4.907, 8.872, 14.584], [-3.657, 3.547, 14.713], [-6.918, 6.891, 15.525], [3.698, 4.194, 15.411], [-4.265, 6.221, 15.557], [-9.476, 7.612, 15.494], [-1.654, 5.507, 15.556], [0.894, 4.786, 15.574], [-7.505, 9.599, 16.224], [-6.278, 4.214, 16.28], [-1.058, 2.797, 16.268], [-0.075, 6.096, 17.841], [-10.762, 8.74, 17.725], [-5.407, 7.464, 17.816], [2.188, 3.61, 17.745], [-8.523, 6.309, 17.791], [-3.2, 4.929, 17.829], [-0.98, 2.863, 19.255], [-7.652, 9.536, 19.21], [-2.31, 8.198, 19.253], [1.057, 4.84, 20.072], [-9.666, 7.543, 20.05], [-4.312, 6.204, 20.087], [-1.646, 5.531, 20.112], [3.709, 4.194, 20.072], [-6.975, 6.867, 20.093], [-3.647, 3.524, 20.918], [1.702, 2.197, 20.945], [-4.99, 8.875, 20.911], [-2.767, 6.763, 22.404], [-1.389, 1.44, 22.368], [-8.117, 8.106, 22.345], [-0.492, 4.285, 22.367], [-7.202, 10.95, 22.364], [-5.851, 5.626, 22.392]]}}, {"contact_face": "(100)", "contact_strains_percent": [5.9, 0.3], "area_angstrom2": 112.1, "formula": "Be54Ga18Hf47Te65", "electron_barrier_eV": 1.86, "hole_barrier_eV": 0.55, "interface_energy_J_per_m2": 0.51, "rough_electron_barriers_at_the_semiconductors_upper_and_lower_faces_from_the_field_in_its_middle_eV": [2.0, 1.71], "k_mesh": [4, 2, 1], "largest_force_eV_per_angstrom": 0.076, "relaxation_settled": true, "thickest_mixed_layer_angstrom": 0.0, "contact_atoms": 65, "contact_atoms_over_3.6_angstrom_from_the_semiconductors": 39, "structure_from_the_learned_potential": {"lattice_angstrom": [[4.002, 8.005, 0.0], [-12.007, 4.002, 0.0], [-7.586, -1.704, 37.543]], "species": ["Hf", "Hf", "Hf", "Hf", "Hf", "Hf", "Ga", "Ga", "Ga", "Ga", "Ga", "Ga", "Hf", "Hf", "Hf", "Hf", "Hf", "Hf", "Hf", "Hf", "Hf", "Hf", "Hf", "Te", "Te", "Te", "Te", "Te", "Te", "Te", "Be", "Te", "Be", "Be", "Be", "Be", "Be", "Te", "Te", "Te", "Te", "Te", "Te", "Te", "Be", "Be", "Be", "Be", "Be", "Be", "Be", "Te", "Te", "Te", "Te", "Te", "Te", "Te", "Be", "Be", "Be", "Be", "Be", "Be", "Be", "Te", "Te", "Te", "Te", "Te", "Te", "Te", "Be", "Be", "Be", "Be", "Be", "Be", "Be", "Te", "Te", "Te", "Te", "Te", "Te", "Te", "Be", "Be", "Be", "Be", "Be", "Be", "Be", "Te", "Te", "Te", "Te", "Te", "Te", "Te", "Be", "Be", "Be", "Be", "Be", "Be", "Be", "Te", "Te", "Te", "Te", "Te", "Te", "Te", "Be", "Be", "Be", "Be", "Be", "Be", "Be", "Te", "Te", "Te", "Te", "Te", "Te", "Te", "Be", "Be", "Be", "Be", "Be", "Te", "Te", "Te", "Te", "Te", "Te", "Te", "Te", "Be", "Hf", "Hf", "Hf", "Hf", "Hf", "Hf", "Hf", "Hf", "Hf", "Hf", "Hf", "Hf", "Ga", "Ga", "Ga", "Ga", "Ga", "Ga", "Hf", "Hf", "Hf", "Hf", "Hf", "Hf", "Hf", "Hf", "Hf", "Hf", "Hf", "Hf", "Ga", "Ga", "Ga", "Ga", "Ga", "Ga", "Hf", "Hf", "Hf", "Hf", "Hf", "Hf"], "cartesian_positions_angstrom": [[-9.54, 8.472, -16.41], [-2.754, 3.24, -16.431], [-0.502, 6.0, -16.373], [-5.756, 4.778, -16.4], [-7.164, 11.289, -16.369], [-4.099, 10.034, -16.388], [-2.27, 8.077, -15.582], [-7.654, 6.64, -15.482], [-4.954, 7.433, -15.502], [-0.973, 1.238, -15.363], [0.382, 8.657, -15.39], [-10.323, 5.86, -15.326], [2.094, 6.592, -14.576], [-3.143, 5.559, -14.572], [-5.406, 2.643, -14.462], [-0.062, 3.924, -14.351], [-6.85, 9.161, -14.364], [-8.301, 4.113, -14.231], [-11.397, 4.15, -13.376], [-0.844, 7.259, -13.393], [-3.766, 8.738, -13.386], [-6.057, 6.166, -13.335], [-9.159, 7.288, -13.26], [-2.647, 3.199, -13.153], [-8.816, 9.897, -12.038], [-5.408, 10.5, -11.989], [-1.47, 9.598, -11.782], [-3.739, 6.455, -11.69], [0.478, 2.254, -11.524], [-7.797, 5.656, -11.3], [-1.367, 3.672, -10.925], [-0.209, 5.847, -11.033], [-9.762, 6.061, -9.868], [1.854, 6.013, -9.738], [-2.195, 6.087, -9.716], [-5.852, 10.11, -9.605], [-5.912, 1.993, -9.513], [-5.97, 8.006, -8.615], [1.999, 8.093, -8.628], [-2.082, 3.96, -8.584], [-6.014, 4.087, -8.545], [-9.899, 8.01, -8.465], [-10.01, 4.11, -8.423], [-2.048, 7.999, -8.316], [-0.007, 3.989, -7.137], [-4.099, 3.923, -7.092], [3.89, 8.012, -7.098], [0.108, 7.966, -7.079], [-7.883, 8.071, -7.072], [-7.935, 4.012, -7.044], [-4.11, 8.038, -7.014], [-0.016, 2.014, -5.686], [0.007, 5.965, -5.68], [-7.983, 6.039, -5.665], [-7.998, 10.038, -5.656], [-3.992, 1.965, -5.655], [-4.014, 5.971, -5.677], [-4.014, 10.03, -5.629], [-6.004, 10.006, -4.245], [-10.006, 6.004, -4.245], [-6.004, 2.001, -4.245], [-6.004, 6.004, -4.245], [2.001, 6.004, -4.245], [-2.001, 2.001, -4.245], [-2.001, 6.004, -4.245], [-10.006, 4.002, -2.83], [-10.006, 8.005, -2.83], [-6.004, 4.002, -2.83], [-6.004, 8.005, -2.83], [2.001, 8.005, -2.83], [-2.001, 4.002, -2.83], [-2.001, 8.005, -2.83], [-4.002, 8.005, -1.415], [-8.005, 4.002, -1.415], [0.0, 8.005, -1.415], [-4.002, 4.002, -1.415], [-8.005, 8.005, -1.415], [4.002, 8.005, -1.415], [0.0, 4.002, -1.415], [-4.002, 10.006, 0.0], [-8.005, 6.004, 0.0], [-4.002, 2.001, 0.0], [-4.002, 6.004, 0.0], [-8.005, 10.006, 0.0], [0.0, 2.001, 0.0], [0.0, 6.004, 0.0], [-2.001, 6.004, 1.415], [-2.001, 10.006, 1.415], [2.001, 6.004, 1.415], [-2.001, 2.001, 1.415], [-6.004, 6.004, 1.415], [-6.004, 10.006, 1.415], [-10.006, 6.004, 1.415], [-2.001, 8.005, 2.83], [-6.004, 4.002, 2.83], [2.001, 8.005, 2.83], [-2.001, 4.002, 2.83], [-6.004, 8.005, 2.83], [-10.006, 4.002, 2.83], [-10.006, 8.005, 2.83], [0.0, 4.002, 4.245], [0.0, 8.005, 4.245], [-8.005, 8.005, 4.245], [4.002, 8.005, 4.245], [-4.002, 4.002, 4.245], [-4.002, 8.005, 4.245], [-8.005, 4.002, 4.245], [-0.006, 5.985, 5.656], [-3.989, 2.004, 5.657], [-7.998, 10.003, 5.678], [-0.011, 2.005, 5.664], [-4.014, 6.006, 5.618], [-4.02, 10.01, 5.666], [-7.989, 6.004, 5.672], [-2.006, 9.973, 7.047], [-2.05, 6.022, 7.015], [-5.948, 6.104, 7.081], [1.989, 5.954, 7.094], [-10.018, 6.083, 7.065], [-6.008, 9.932, 7.139], [-2.0, 1.931, 7.119], [-1.862, 7.963, 8.394], [2.005, 7.936, 8.549], [-9.982, 4.058, 8.488], [-5.933, 4.058, 8.48], [-9.913, 8.012, 8.547], [-6.133, 7.966, 8.624], [-2.12, 4.009, 8.542], [-3.955, 8.318, 9.305], [-7.958, 4.171, 9.793], [-0.003, 0.185, 9.766], [0.018, 3.737, 9.487], [-4.07, 3.46, 9.974], [-3.714, 10.108, 10.902], [0.203, 9.198, 11.123], [-0.19, 2.152, 11.239], [-8.181, 5.62, 11.922], [-2.875, 6.989, 12.004], [-7.599, 10.484, 12.054], [1.086, 5.543, 12.299], [-4.409, 4.16, 12.375], [-5.214, 11.016, 12.565], [-5.638, 6.585, 13.365], [-0.418, 7.682, 13.36], [-2.228, 2.31, 13.362], [-8.773, 7.976, 13.474], [-10.916, 4.955, 13.462], [-3.455, 9.272, 13.597], [2.634, 7.056, 14.516], [-2.776, 5.586, 14.568], [-8.037, 4.311, 14.656], [-6.303, 9.612, 14.609], [0.185, 4.19, 14.669], [-5.12, 2.815, 14.789], [-9.836, 6.365, 15.524], [-0.582, 1.598, 15.536], [0.777, 8.898, 15.553], [-7.218, 6.999, 15.589], [-4.523, 7.619, 15.627], [-1.906, 8.222, 15.677], [-9.084, 8.931, 16.543], [-2.43, 3.502, 16.592], [-10.7, 3.768, 16.576], [-0.082, 6.347, 16.615], [-5.398, 5.067, 16.618], [-3.71, 10.204, 16.672], [-8.368, 5.569, 17.841], [-3.081, 6.853, 17.92], [2.296, 8.206, 17.829], [-6.057, 8.368, 17.889], [-0.726, 9.674, 17.895], [0.609, 3.063, 17.803], [-7.863, 10.32, 18.804], [-6.564, 3.62, 18.854], [-1.226, 4.938, 18.85], [1.47, 5.647, 18.883], [-5.225, 10.97, 18.893], [-3.917, 4.258, 18.909], [-8.669, 7.787, 19.832], [-3.424, 9.018, 19.933], [-2.075, 2.377, 19.837], [-11.055, 4.899, 19.79], [-5.727, 6.202, 19.87], [-0.405, 7.505, 19.889]]}, "structure_relaxed_in_r2scan": {"lattice_angstrom": [[4.002, 8.005, 0.0], [-12.007, 4.002, 0.0], [-7.598, -1.73, 37.484]], "species": ["Hf", "Hf", "Hf", "Hf", "Hf", "Hf", "Ga", "Ga", "Ga", "Ga", "Ga", "Ga", "Hf", "Hf", "Hf", "Hf", "Hf", "Hf", "Hf", "Hf", "Hf", "Hf", "Hf", "Te", "Te", "Te", "Te", "Te", "Te", "Te", "Be", "Te", "Be", "Be", "Be", "Be", "Be", "Te", "Te", "Te", "Te", "Te", "Te", "Te", "Be", "Be", "Be", "Be", "Be", "Be", "Be", "Te", "Te", "Te", "Te", "Te", "Te", "Te", "Be", "Be", "Be", "Be", "Be", "Be", "Be", "Te", "Te", "Te", "Te", "Te", "Te", "Te", "Be", "Be", "Be", "Be", "Be", "Be", "Be", "Te", "Te", "Te", "Te", "Te", "Te", "Te", "Be", "Be", "Be", "Be", "Be", "Be", "Be", "Te", "Te", "Te", "Te", "Te", "Te", "Te", "Be", "Be", "Be", "Be", "Be", "Be", "Be", "Te", "Te", "Te", "Te", "Te", "Te", "Te", "Be", "Be", "Be", "Be", "Be", "Be", "Be", "Te", "Te", "Te", "Te", "Te", "Te", "Te", "Be", "Be", "Be", "Be", "Be", "Te", "Te", "Te", "Te", "Te", "Te", "Te", "Te", "Be", "Hf", "Hf", "Hf", "Hf", "Hf", "Hf", "Hf", "Hf", "Hf", "Hf", "Hf", "Hf", "Ga", "Ga", "Ga", "Ga", "Ga", "Ga", "Hf", "Hf", "Hf", "Hf", "Hf", "Hf", "Hf", "Hf", "Hf", "Hf", "Hf", "Hf", "Ga", "Ga", "Ga", "Ga", "Ga", "Ga", "Hf", "Hf", "Hf", "Hf", "Hf", "Hf"], "cartesian_positions_angstrom": [[-9.512, 8.468, -16.397], [-2.763, 3.247, -16.439], [-0.46, 6.029, -16.356], [-5.759, 4.781, -16.384], [-7.104, 11.322, -16.375], [-4.095, 9.996, -16.378], [-2.272, 8.058, -15.569], [-7.636, 6.642, -15.471], [-4.949, 7.412, -15.5], [-0.95, 1.265, -15.389], [0.411, 8.672, -15.354], [-10.287, 5.898, -15.324], [2.201, 6.661, -14.607], [-3.12, 5.546, -14.548], [-5.376, 2.624, -14.474], [-0.071, 3.896, -14.403], [-6.84, 9.17, -14.363], [-8.321, 4.096, -14.238], [-11.352, 4.218, -13.416], [-0.802, 7.257, -13.421], [-3.79, 8.697, -13.394], [-6.033, 6.134, -13.35], [-9.164, 7.367, -13.282], [-2.595, 3.17, -13.154], [-8.806, 9.947, -12.034], [-5.408, 10.487, -12.003], [-1.499, 9.576, -11.797], [-3.788, 6.423, -11.661], [0.52, 2.274, -11.497], [-7.833, 5.626, -11.377], [-1.309, 3.703, -10.955], [-0.207, 5.885, -11.007], [-9.762, 6.043, -9.842], [1.844, 6.008, -9.724], [-2.183, 6.096, -9.695], [-5.89, 10.106, -9.621], [-5.925, 1.981, -9.518], [-5.993, 8.004, -8.616], [1.995, 8.083, -8.603], [-2.09, 3.954, -8.597], [-6.021, 4.079, -8.538], [-9.903, 8.008, -8.45], [-10.013, 4.097, -8.413], [-2.064, 8.002, -8.302], [-0.019, 3.99, -7.136], [-4.102, 3.931, -7.085], [3.893, 8.008, -7.085], [0.094, 7.97, -7.068], [-7.89, 8.068, -7.061], [-7.937, 4.001, -7.037], [-4.128, 8.039, -7.017], [-0.02, 2.012, -5.684], [0.004, 5.97, -5.678], [-7.982, 6.031, -5.664], [-7.999, 10.035, -5.648], [-3.994, 1.971, -5.653], [-4.02, 5.976, -5.678], [-4.017, 10.023, -5.625], [-6.004, 10.006, -4.245], [-10.006, 6.004, -4.245], [-6.004, 2.001, -4.245], [-6.004, 6.004, -4.245], [2.001, 6.004, -4.245], [-2.001, 2.001, -4.245], [-2.001, 6.004, -4.245], [-10.006, 4.002, -2.83], [-10.006, 8.005, -2.83], [-6.004, 4.002, -2.83], [-6.004, 8.005, -2.83], [2.001, 8.005, -2.83], [-2.001, 4.002, -2.83], [-2.001, 8.005, -2.83], [-4.002, 8.005, -1.415], [-8.005, 4.002, -1.415], [0.0, 8.005, -1.415], [-4.002, 4.002, -1.415], [-8.005, 8.005, -1.415], [4.002, 8.005, -1.415], [0.0, 4.002, -1.415], [-4.002, 10.006, 0.0], [-8.005, 6.004, 0.0], [-4.002, 2.001, 0.0], [-4.002, 6.004, 0.0], [-8.005, 10.006, 0.0], [0.0, 2.001, 0.0], [0.0, 6.004, 0.0], [-2.001, 6.004, 1.415], [-2.001, 10.006, 1.415], [2.001, 6.004, 1.415], [-2.001, 2.001, 1.415], [-6.004, 6.004, 1.415], [-6.004, 10.006, 1.415], [-10.006, 6.004, 1.415], [-2.001, 8.005, 2.83], [-6.004, 4.002, 2.83], [2.001, 8.005, 2.83], [-2.001, 4.002, 2.83], [-6.004, 8.005, 2.83], [-10.006, 4.002, 2.83], [-10.006, 8.005, 2.83], [0.0, 4.002, 4.245], [0.0, 8.005, 4.245], [-8.005, 8.005, 4.245], [4.002, 8.005, 4.245], [-4.002, 4.002, 4.245], [-4.002, 8.005, 4.245], [-8.005, 4.002, 4.245], [-0.005, 5.99, 5.66], [-3.987, 2.006, 5.663], [-8.002, 10.008, 5.671], [-0.01, 2.007, 5.659], [-4.017, 6.007, 5.619], [-4.019, 10.018, 5.663], [-7.989, 6.004, 5.672], [-2.006, 9.989, 7.047], [-2.053, 6.039, 7.011], [-5.95, 6.102, 7.081], [1.993, 5.946, 7.088], [-10.015, 6.085, 7.059], [-6.011, 9.954, 7.118], [-1.992, 1.946, 7.107], [-1.889, 7.98, 8.394], [2.022, 7.946, 8.539], [-9.983, 4.069, 8.487], [-5.923, 4.055, 8.503], [-9.916, 8.014, 8.537], [-6.13, 7.993, 8.589], [-2.12, 4.017, 8.539], [-3.974, 8.394, 9.298], [-7.964, 4.197, 9.804], [0.009, 0.211, 9.774], [0.01, 3.749, 9.484], [-4.032, 3.403, 9.978], [-3.726, 10.147, 10.935], [0.241, 9.151, 11.125], [-0.151, 2.17, 11.26], [-8.153, 5.651, 11.914], [-2.85, 6.985, 11.982], [-7.635, 10.432, 12.058], [1.086, 5.501, 12.278], [-4.264, 4.144, 12.403], [-5.293, 10.871, 12.572], [-5.657, 6.429, 13.425], [-0.415, 7.612, 13.39], [-2.226, 2.285, 13.354], [-8.781, 7.946, 13.511], [-10.904, 4.901, 13.458], [-3.523, 9.177, 13.594], [2.619, 7.051, 14.519], [-2.745, 5.634, 14.631], [-8.041, 4.329, 14.664], [-6.343, 9.621, 14.659], [0.232, 4.211, 14.689], [-5.176, 2.813, 14.771], [-9.848, 6.343, 15.524], [-0.575, 1.614, 15.525], [0.756, 8.916, 15.536], [-7.23, 6.998, 15.614], [-4.541, 7.615, 15.639], [-1.922, 8.235, 15.674], [-9.108, 8.912, 16.541], [-2.431, 3.493, 16.555], [-10.686, 3.78, 16.568], [-0.056, 6.382, 16.601], [-5.388, 5.077, 16.591], [-3.725, 10.212, 16.635], [-8.406, 5.551, 17.857], [-3.104, 6.838, 17.922], [2.26, 8.187, 17.81], [-6.031, 8.37, 17.889], [-0.691, 9.672, 17.868], [0.636, 3.051, 17.809], [-7.879, 10.312, 18.762], [-6.554, 3.608, 18.807], [-1.221, 4.922, 18.801], [1.467, 5.629, 18.87], [-5.221, 10.969, 18.88], [-3.922, 4.253, 18.886], [-8.65, 7.761, 19.81], [-3.39, 9.028, 19.87], [-2.054, 2.364, 19.776], [-11.091, 4.885, 19.738], [-5.752, 6.188, 19.839], [-0.414, 7.507, 19.824]]}}, {"contact_face": "(001)", "contact_strains_percent": [-5.2, -5.2], "area_angstrom2": 80.1, "formula": "Be40Ga16Hf39Te46", "electron_barrier_eV": 1.02, "hole_barrier_eV": 1.39, "interface_energy_J_per_m2": 0.33, "rough_electron_barriers_at_the_semiconductors_upper_and_lower_faces_from_the_field_in_its_middle_eV": [0.92, 1.11], "k_mesh": [4, 4, 1], "largest_force_eV_per_angstrom": 0.057, "relaxation_settled": true, "thickest_mixed_layer_angstrom": 0.6, "contact_atoms": 55, "contact_atoms_over_3.6_angstrom_from_the_semiconductors": 33, "structure_from_the_learned_potential": {"lattice_angstrom": [[4.002, 8.005, 0.0], [-8.005, 4.002, 0.0], [1.981, -2.046, 38.144]], "species": ["Hf", "Hf", "Hf", "Hf", "Hf", "Hf", "Hf", "Hf", "Ga", "Ga", "Ga", "Ga", "Te", "Hf", "Hf", "Hf", "Hf", "Hf", "Hf", "Hf", "Te", "Te", "Te", "Te", "Te", "Be", "Be", "Be", "Be", "Be", "Te", "Te", "Te", "Te", "Te", "Be", "Be", "Be", "Be", "Be", "Te", "Te", "Te", "Te", "Te", "Be", "Be", "Be", "Be", "Be", "Te", "Te", "Te", "Te", "Te", "Be", "Be", "Be", "Be", "Be", "Te", "Te", "Te", "Te", "Te", "Be", "Be", "Be", "Be", "Be", "Te", "Te", "Te", "Te", "Te", "Be", "Be", "Be", "Be", "Be", "Te", "Te", "Te", "Te", "Te", "Be", "Be", "Be", "Be", "Be", "Te", "Te", "Te", "Te", "Te", "Be", "Be", "Be", "Be", "Be", "Te", "Te", "Te", "Te", "Te", "Hf", "Hf", "Hf", "Hf", "Hf", "Hf", "Hf", "Hf", "Ga", "Ga", "Ga", "Ga", "Hf", "Hf", "Hf", "Hf", "Hf", "Hf", "Hf", "Hf", "Ga", "Ga", "Ga", "Ga", "Hf", "Hf", "Hf", "Hf", "Hf", "Hf", "Hf", "Hf", "Ga", "Ga", "Ga", "Ga"], "cartesian_positions_angstrom": [[-6.347, 4.317, -16.497], [-3.667, 9.764, -16.437], [-3.792, 6.46, -16.401], [-1.573, 3.795, -16.38], [-0.25, 9.682, -16.385], [2.245, 8.411, -16.34], [1.764, 3.705, -16.336], [-0.295, 6.302, -16.302], [0.033, 1.997, -15.057], [-3.891, 4.151, -15.038], [-2.014, 7.899, -14.987], [2.05, 6.072, -14.81], [-2.003, 10.575, -14.1], [-5.683, 5.698, -13.681], [0.345, 7.862, -13.627], [-2.226, 5.65, -13.616], [-4.309, 8.313, -13.613], [-2.259, 2.448, -13.61], [0.396, 4.266, -13.616], [3.571, 7.842, -13.524], [0.056, 2.022, -11.514], [-4.02, 6.24, -11.346], [-0.064, 6.018, -11.341], [0.106, 9.864, -11.294], [-4.086, 10.058, -11.231], [-1.999, 10.012, -9.963], [-6.036, 6.019, -9.888], [-2.006, 6.018, -9.877], [-1.972, 1.948, -9.866], [1.982, 6.001, -9.826], [-5.984, 4.005, -8.539], [-1.994, 3.989, -8.528], [-1.997, 8.027, -8.506], [1.962, 3.994, -8.48], [2.022, 7.991, -8.45], [-3.995, 4.006, -7.089], [-4.003, 8.004, -7.079], [-7.975, 3.989, -7.062], [-0.004, 8.021, -7.059], [-0.023, 4.003, -7.052], [-0.003, 10.019, -5.67], [-3.999, 6.002, -5.68], [-3.994, 9.996, -5.666], [0.0, 1.994, -5.666], [-0.003, 6.009, -5.666], [2.001, 6.004, -4.245], [-2.001, 2.001, -4.245], [-2.001, 6.004, -4.245], [-2.001, 10.006, -4.245], [-6.004, 6.004, -4.245], [2.001, 8.005, -2.83], [-2.001, 4.002, -2.83], [-2.001, 8.005, -2.83], [-6.004, 4.002, -2.83], [-6.004, 8.005, -2.83], [-4.002, 8.005, -1.415], [0.0, 0.0, -1.415], [0.0, 4.002, -1.415], [0.0, 8.005, -1.415], [-4.002, 4.002, -1.415], [-4.002, 10.006, 0.0], [0.0, 2.001, 0.0], [0.0, 6.004, 0.0], [0.0, 10.006, 0.0], [-4.002, 6.004, 0.0], [-2.001, 6.004, 1.415], [-2.001, 10.006, 1.415], [-6.004, 6.004, 1.415], [2.001, 6.004, 1.415], [-2.001, 2.001, 1.415], [-2.001, 8.005, 2.83], [-6.004, 4.002, 2.83], [-6.004, 8.005, 2.83], [2.001, 8.005, 2.83], [-2.001, 4.002, 2.83], [0.0, 4.002, 4.245], [0.0, 8.005, 4.245], [-4.002, 4.002, 4.245], [-4.002, 8.005, 4.245], [4.002, 8.005, 4.245], [-0.001, 6.003, 5.674], [0.005, 10.004, 5.669], [-4.003, 6.004, 5.671], [-4.004, 10.003, 5.671], [-0.007, 2.001, 5.669], [-1.998, 9.993, 7.059], [-6.011, 6.017, 7.058], [-2.005, 5.99, 7.071], [2.002, 6.02, 7.072], [-2.003, 2.001, 7.074], [-6.006, 4.001, 8.454], [1.998, 4.022, 8.499], [-2.002, 7.983, 8.502], [-1.988, 3.99, 8.519], [1.983, 8.015, 8.524], [-4.02, 4.002, 9.846], [-7.991, 4.004, 9.852], [-4.008, 8.005, 9.865], [0.006, 4.049, 9.909], [-0.014, 7.958, 9.915], [-3.977, 5.954, 11.286], [-4.018, 10.052, 11.288], [0.226, 2.014, 11.3], [-0.21, 9.996, 11.302], [0.009, 5.998, 11.488], [-2.24, 6.342, 13.571], [2.243, 5.669, 13.582], [-5.775, 6.382, 13.587], [-2.228, 9.629, 13.592], [0.359, 8.293, 13.595], [-0.362, 3.712, 13.596], [-0.4, 0.246, 13.604], [-3.602, 3.757, 13.609], [-6.004, 4.004, 14.765], [-4.001, 8.001, 14.778], [-2.0, 1.997, 14.843], [0.001, 6.004, 15.024], [-3.75, 10.365, 16.191], [-4.255, 5.641, 16.196], [-4.374, 2.255, 16.188], [0.372, 1.746, 16.201], [-1.784, 4.379, 16.26], [1.632, 4.218, 16.269], [-1.632, 7.791, 16.27], [1.786, 7.624, 16.266], [0.002, 6.005, 17.626], [-6.007, 3.997, 17.587], [-4.003, 8.006, 17.628], [-2.002, 1.994, 17.608], [-2.376, 6.255, 19.0], [-0.368, 0.258, 19.013], [0.259, 8.372, 19.047], [-5.752, 6.366, 19.004], [-0.255, 3.629, 19.009], [-2.253, 9.637, 19.021], [2.367, 5.75, 19.024], [-3.635, 3.749, 18.989], [-4.017, 8.009, 20.376], [-1.976, 2.009, 20.397], [0.008, 5.978, 20.422], [-6.01, 4.004, 20.395]]}, "structure_relaxed_in_r2scan": {"lattice_angstrom": [[4.002, 8.005, 0.0], [-8.005, 4.002, 0.0], [1.998, -2.049, 38.143]], "species": ["Hf", "Hf", "Hf", "Hf", "Hf", "Hf", "Hf", "Hf", "Ga", "Ga", "Ga", "Ga", "Te", "Hf", "Hf", "Hf", "Hf", "Hf", "Hf", "Hf", "Te", "Te", "Te", "Te", "Te", "Be", "Be", "Be", "Be", "Be", "Te", "Te", "Te", "Te", "Te", "Be", "Be", "Be", "Be", "Be", "Te", "Te", "Te", "Te", "Te", "Be", "Be", "Be", "Be", "Be", "Te", "Te", "Te", "Te", "Te", "Be", "Be", "Be", "Be", "Be", "Te", "Te", "Te", "Te", "Te", "Be", "Be", "Be", "Be", "Be", "Te", "Te", "Te", "Te", "Te", "Be", "Be", "Be", "Be", "Be", "Te", "Te", "Te", "Te", "Te", "Be", "Be", "Be", "Be", "Be", "Te", "Te", "Te", "Te", "Te", "Be", "Be", "Be", "Be", "Be", "Te", "Te", "Te", "Te", "Te", "Hf", "Hf", "Hf", "Hf", "Hf", "Hf", "Hf", "Hf", "Ga", "Ga", "Ga", "Ga", "Hf", "Hf", "Hf", "Hf", "Hf", "Hf", "Hf", "Hf", "Ga", "Ga", "Ga", "Ga", "Hf", "Hf", "Hf", "Hf", "Hf", "Hf", "Hf", "Hf", "Ga", "Ga", "Ga", "Ga"], "cartesian_positions_angstrom": [[-6.365, 4.342, -16.503], [-3.675, 9.766, -16.443], [-3.805, 6.468, -16.337], [-1.588, 3.791, -16.412], [-0.23, 9.658, -16.424], [2.258, 8.405, -16.36], [1.76, 3.711, -16.349], [-0.304, 6.302, -16.307], [0.011, 2.021, -15.05], [-3.882, 4.116, -15.008], [-1.986, 7.929, -14.95], [2.054, 6.069, -14.838], [-1.935, 10.574, -14.144], [-5.681, 5.726, -13.686], [0.381, 7.806, -13.604], [-2.248, 5.656, -13.581], [-4.315, 8.302, -13.611], [-2.243, 2.436, -13.576], [0.396, 4.3, -13.591], [3.629, 7.798, -13.522], [0.038, 2.035, -11.498], [-4.031, 6.188, -11.321], [-0.088, 6.027, -11.305], [0.092, 9.898, -11.286], [-4.068, 10.034, -11.221], [-1.995, 9.996, -9.943], [-6.05, 6.017, -9.906], [-2.031, 6.024, -9.868], [-1.974, 1.963, -9.892], [1.979, 6.004, -9.84], [-5.992, 4.004, -8.524], [-2.005, 3.993, -8.508], [-2.005, 8.022, -8.476], [1.959, 3.993, -8.472], [2.019, 8.001, -8.453], [-4.003, 4.004, -7.089], [-4.012, 8.005, -7.074], [-7.983, 3.992, -7.069], [-0.001, 8.018, -7.062], [-0.025, 4.004, -7.059], [-0.004, 10.017, -5.657], [-4.003, 6.001, -5.665], [-3.999, 10.002, -5.655], [-0.001, 1.997, -5.657], [-0.002, 6.008, -5.655], [2.001, 6.004, -4.245], [-2.001, 2.001, -4.245], [-2.001, 6.004, -4.245], [-2.001, 10.006, -4.245], [-6.004, 6.004, -4.245], [2.001, 8.005, -2.83], [-2.001, 4.002, -2.83], [-2.001, 8.005, -2.83], [-6.004, 4.002, -2.83], [-6.004, 8.005, -2.83], [-4.002, 8.005, -1.415], [0.0, 0.0, -1.415], [0.0, 4.002, -1.415], [0.0, 8.005, -1.415], [-4.002, 4.002, -1.415], [-4.002, 10.006, 0.0], [0.0, 2.001, 0.0], [0.0, 6.004, 0.0], [0.0, 10.006, 0.0], [-4.002, 6.004, 0.0], [-2.001, 6.004, 1.415], [-2.001, 10.006, 1.415], [-6.004, 6.004, 1.415], [2.001, 6.004, 1.415], [-2.001, 2.001, 1.415], [-2.001, 8.005, 2.83], [-6.004, 4.002, 2.83], [-6.004, 8.005, 2.83], [2.001, 8.005, 2.83], [-2.001, 4.002, 2.83], [0.0, 4.002, 4.245], [0.0, 8.005, 4.245], [-4.002, 4.002, 4.245], [-4.002, 8.005, 4.245], [4.002, 8.005, 4.245], [0.001, 6.003, 5.665], [0.008, 10.004, 5.659], [-4.002, 6.006, 5.659], [-4.002, 10.003, 5.659], [-0.005, 2.002, 5.659], [-1.994, 9.989, 7.059], [-6.008, 6.02, 7.06], [-2.005, 5.989, 7.074], [2.007, 6.017, 7.074], [-2.0, 2.001, 7.081], [-6.003, 4.002, 8.436], [1.995, 4.025, 8.494], [-1.996, 7.982, 8.493], [-1.993, 3.994, 8.511], [1.995, 8.013, 8.509], [-4.031, 3.986, 9.856], [-7.976, 4.015, 9.855], [-4.003, 8.005, 9.875], [0.002, 4.053, 9.927], [-0.002, 7.952, 9.921], [-3.997, 5.942, 11.271], [-4.005, 10.065, 11.271], [0.174, 2.018, 11.282], [-0.169, 9.984, 11.281], [-0.001, 6.006, 11.507], [-2.286, 6.322, 13.574], [2.284, 5.683, 13.572], [-5.751, 6.368, 13.582], [-2.254, 9.638, 13.587], [0.33, 8.322, 13.608], [-0.34, 3.688, 13.597], [-0.396, 0.267, 13.613], [-3.612, 3.733, 13.606], [-6.002, 4.005, 14.783], [-4.005, 8.002, 14.82], [-2.003, 2.006, 14.886], [-0.002, 5.997, 15.008], [-3.747, 10.382, 16.177], [-4.257, 5.626, 16.188], [-4.394, 2.254, 16.192], [0.385, 1.749, 16.191], [-1.782, 4.378, 16.278], [1.627, 4.215, 16.251], [-1.628, 7.792, 16.241], [1.794, 7.616, 16.245], [0.005, 6.012, 17.632], [-6.01, 4.002, 17.63], [-4.003, 8.009, 17.644], [-2.006, 1.988, 17.631], [-2.376, 6.233, 19.019], [-0.388, 0.227, 19.047], [0.245, 8.376, 19.072], [-5.789, 6.391, 19.03], [-0.229, 3.615, 19.021], [-2.216, 9.621, 19.041], [2.381, 5.781, 19.038], [-3.616, 3.774, 19.008], [-4.011, 8.005, 20.345], [-1.978, 2.026, 20.382], [0.002, 5.962, 20.409], [-6.002, 4.014, 20.361]]}}], "notes_on_the_results": {"notes": ["in cells 1, 2 and 3 the two interfaces together are rich in the semiconductor's anions, as the search could choose among a face's endings and add atoms; a real contact with fewer to draw on could have another barrier", "at hole barriers under 0.00 eV the Fermi level is inside r²SCAN's own valence band, whose holes may hold the barrier up", "the search could add or remove atoms at the chemical potentials given, as if from a reservoir, and the interface energy includes what that gained; had the two crystals been their only source, with pure elements left over, the same cells would give 1.02 J/m², or less if those elements reacted in turn"]}, "run_times": ["structure search with the learned potential PET-MAD, 3 runs (141 to 184 atoms): 411 to 1,401 s each on 16 vCPUs (AMD EPYC, Intel Xeon).", "r²SCAN relaxation in our DFT code, 3 runs (141 to 184 atoms): 387 to 654 s each on 16 vCPUs (AMD EPYC, Intel Xeon).", "r²SCAN single point in our DFT code (142 atoms): 2,026 s on 16 vCPUs (Intel Xeon).", "r²SCAN single point in our DFT code (184 atoms): 178 s on 60 vCPUs (AMD EPYC).", "r²SCAN single point in our DFT code (141 atoms): 375 s on 16 vCPUs (Intel Xeon)."]}